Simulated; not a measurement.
{"formula": "V3O6(AsO4)", "space_group": "P-4m2", "property": "one free layer's structure and bands, and the energy to peel it off the crystal", "method": {"name": "r²SCAN+rVV10, with HSE06 for the gap that is marked so", "program": "dft", "known_error": "In our tests its exfoliation energies lay within the wide scatter of measurements for three crystals and 35% under the one measurement for a fourth, the gaps of 11 monolayers were on average a fifth narrower than tunnelling spectra give on a substrate (which itself narrows them), and the ionisation energies of three dichalcogenides were within 0.15 eV of the usual values on a substrate, so that with the narrow gaps their affinities came out 0.4 to 0.6 eV too large, while wide-gap BN's ionisation energy was 1.5 eV too small. Those tests were all without HSE06."}, "notes": ["The layer's values leave out spin–orbit coupling.", "The layer was relaxed with about 14 Å of vacuum between its images, keeping its symmetry, and wasn't tested for distortions or unstable vibrations. Its cell is converged to about 0.3% by its stress, with any steps made between relaxations in fixed cells.", "The space group and the ground state are the bulk crystal's, as are the sizes of the errors in the later notes, though their warnings about the method hold for the layer too.", "The remaining notes are on the crystal's structure and ground state.", "The gap in r²SCAN+rVV10 is typically 20 to 30% too narrow, by our tests."], "caution": "Some of these results are doubtful; see the notes after them.", "structure": {"free_layer": {"layer_group_in_its_standard_setting": "p-4m2", "cell": {"a": 6.383, "b": 6.383, "gamma": 90.0}, "columns": ["element", "x", "y", "height_Å"], "atoms": [["V", 0.5, 0.0, -0.531], ["V", 0.0, 0.0, 0.0], ["V", 0.0, 0.5, 0.531], ["As", 0.5, 0.5, 0.0], ["O", 0.0, 0.5, -1.03], ["O", 0.5, 0.2877, -1.004], ["O", 0.5, 0.7123, -1.004], ["O", 0.2167, 0.0, -1.0], ["O", 0.7833, 0.0, -1.0], ["O", 0.0, 0.2167, 1.0], ["O", 0.0, 0.7833, 1.0], ["O", 0.2877, 0.5, 1.004], ["O", 0.7123, 0.5, 1.004], ["O", 0.5, 0.0, 1.03]], "relaxed_in": "r²SCAN+rVV10"}, "bulk_crystal": {"cell": {"a": 6.43, "c": 4.169}, "sites": [["V", "1a", 0, 0, 0], ["V", "2g", 0, 0.5, 0.1358], ["As", "1b", 0.5, 0.5, 0], ["O", "2g", 0, 0.5, 0.7573], ["O", "4j", 0.2169, 0, 0.7646], ["O", "4k", 0.2869, 0.5, 0.2358]], "relaxed_in": "r²SCAN+rVV10", "starting_structure": "a calculated one, made by putting other elements into a structure from the Materials Project or the Crystallography Open Database and relaxing it with the learned potential PET-OMat"}}, "values": {"exfoliation_energy_meV_per_Å2": 22.3, "exfoliation_energy_meV_per_atom": 66, "layer_band_gap_eV": 2.1, "layer_gap_is_direct": true, "layer_valence_top_at": "Γ", "layer_conduction_bottom_at": "Γ", "layer_band_gap_hse06_eV": 3.33, "layer_ionisation_energy_eV": 8.15, "layer_electron_affinity_eV": 6.05, "layer_magnetic_order": "none", "layer_thickness_between_outermost_nuclei_Å": 2.06, "layer_strain_when_freed_percent": -0.7, "layer_spacing_in_the_crystal_Å": 4.17, "shortest_contact_between_layers_Å": 2.59}, "ground_state": {"method": "r²SCAN+rVV10", "program": "dft", "energy_above_hull_meV_per_atom": 18, "magnetic_order": "none"}, "notes_on_the_results": {"notes": ["Where the edges lie is less sure than the gap, since other valleys may come close.", "In HSE06, by the DFT code, at the same positions and without spin–orbit coupling, the layer's gap is 3.33 eV, direct or nearly so. The crystal's gap in HSE06 is 3.03 eV.", "The shortest contact between the crystal's layers is V–O, which may be partly a chemical bond, unlike those in the van der Waals crystals of our tests."]}, "run_times": {"this_property": ["r²SCAN+rVV10 single point, 11 runs (14 atoms): from 12 s (16 k-points, cell with vacuum) to 26 s (112 k-points) on 4 vCPUs (AMD EPYC), summing to 3.3 min.", "r²SCAN+rVV10 relaxation in a fixed cell, 3 runs (14 atoms, 16 k-points, cell with vacuum, 6 steps): 21 to 28 s each on 4 vCPUs (AMD EPYC), summing to 71 s.", "r²SCAN+rVV10 single point with band energies (14 atoms, 16 k-points, bands at 30 k-points, cell with vacuum): 17 s on 16 vCPUs (AMD EPYC).", "r²SCAN+rVV10 single point with band energies (14 atoms, 16 k-points, bands at 7 k-points, cell with vacuum): 21 s on 4 vCPUs (AMD EPYC).", "HSE06 single point with band energies (14 atoms, 16 k-points, bands at 1 k-point, cell with vacuum): 24 s on 32 vCPUs (AMD EPYC).", "HSE06 single point (14 atoms, 54 k-points): 12 s on 16 vCPUs (AMD EPYC).", "Together these used 40 vCPU-minutes."]}}